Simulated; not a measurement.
{"formula": "K3Na2TiF9", "space_group": "P-3m1", "property": "effective masses", "method": {"name": "r²SCAN without spin–orbit coupling or phonons, as the bare bands' conductivity masses, averaged over each edge's carriers at 300 K", "program": "The DFT code and BoltzTraP2 26.3.1"}, "notes": ["A carrier's mass is the harmonic mean over directions.", "The distance to the next band is the least at one k-point, among the states within 0.1 eV of the edge.", "A density-of-states mass gives the effective density of states at 300 K, and can lie under the conductivity mass where a band isn't parabolic.", "Values are capped at 50 mₑ. A heavier mass is only rough, and the interpolation's noise can make it far too light.", "The remaining notes are on the crystal's structure and ground state.", "The gap of a halide in r²SCAN is typically 25 to 35% too narrow, by our tests."], "caution": "Some of these results are doubtful; see the notes after them.", "structure": {"cell": {"a": 5.962, "c": 7.417}, "sites": [["K", "1a", 0, 0, 0], ["K", "2d", "1/3", "2/3", 0.2572], ["Na", "2d", "1/3", "2/3", 0.8253], ["Ti", "1b", 0, 0, 0.5], ["F", "3e", 0.5, 0, 0], ["F", "6i", 0.148, 0.852, 0.6459]], "relaxed_in": "r²SCAN", "starting_structure": "a calculated one from the Alexandria database"}, "values": {"electron_mass_mₑ": "over 50", "electron_masses_by_direction_mₑ": {"in the ab plane": 35, "along c": "over 50"}, "electron_density_of_states_mass_mₑ": 32, "effective_density_of_conduction_states_at_300_K_per_cm3": 4.5e+21, "conduction_bottom_at": "Γ", "distance_to_the_next_conduction_band_eV": 0.0, "hole_mass_mₑ": 7.2, "hole_masses_by_direction_mₑ": {"in the ab plane": 4.8, "along c": "over 50"}, "hole_density_of_states_mass_mₑ": 19, "effective_density_of_valence_states_at_300_K_per_cm3": 2e+21, "valence_top_at": "Γ", "distance_to_the_next_valence_band_eV": 0.0}, "ground_state": {"method": "r²SCAN", "program": "dft", "energy_above_hull_meV_per_atom": 34, "magnetic_order": "none"}, "notes_on_the_results": {"notes": ["Electrons, whose edge lies at Γ: 35.0 mₑ in the ab plane and 1100 along c, with a harmonic mean of 52. Their density-of-states mass, with all bands and valleys, is 32.0 mₑ. At the edge's own wavevector, the next band lies 0.03 eV higher. Among the states within 0.1 eV of the edge, that vertical distance falls to zero.", "Holes, whose edge lies at Γ: 4.82 mₑ in the ab plane and 15000 along c, with a harmonic mean of 7.22. Their density-of-states mass, with all bands and valleys, is 18.5 mₑ. Two bands meet at the edge, to within 5 meV."], "on_the_method": {"known_error": "We have no test on bands as narrow as its electrons' and holes', whose masses depend strongly on the functional, and whose real carriers often hop as small polarons."}}, "run_times": {"this_property": ["r²SCAN single point with band energies (15 atoms, 48 k-points, bands at 38 k-points): 7 s on 4 vCPUs (AMD EPYC).", "r²SCAN single point with band energies, 4 runs (15 atoms, 48 k-points): from 8 s (bands at 217 k-points) to 14 s (bands at 320 k-points) on 16 vCPUs (Intel Xeon), summing to 50 s.", "BoltzTraP2, band interpolation and Boltzmann transport (15 atoms, 6 bands, 492 irreducible k-points): 5 s on 4 vCPUs (AMD EPYC).", "Together these used 14 vCPU-minutes."]}}